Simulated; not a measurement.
{"formula": "CrMnPtGa", "space_group": "F-43m", "property": "magnetocrystalline anisotropy and orbital moments", "method": {"name": "r²SCAN with spin–orbit coupling, by second variation with a local stand-in for r²SCAN's exchange–correlation kernel in the spins' response", "program": "dft", "known_error": "We haven't tested its orbital moments against measurements."}, "notes": ["Orbital moments are means over a site's atoms, within atomic spheres, in second variation, and positive where parallel to the atom's spin.", "The finest k-mesh has 729 points, with 45 empty bands and a smearing of 0.1 eV.", "The remaining notes are on the crystal's structure and ground state.", "r²SCAN puts the magnetic metals Cr, Fe and Co too low in energy beside many of their compounds, so one that has been made can seem unstable, most of all where that element is among its competing phases.", "r²SCAN can give a metal moments that are too large, or that the real one lacks, and can choose the wrong order."], "structure": {"cell": {"a": 6.132}, "sites": [["Cr", "4a", 0, 0, 0], ["Mn", "4c", 0.25, 0.25, 0.25], ["Pt", "4b", 0.5, 0.5, 0.5], ["Ga", "4d", 0.75, 0.75, 0.75]], "relaxed_in": "r²SCAN", "starting_structure": "a calculated one from the Alexandria database"}, "values": {"anisotropy_constant_MJ_per_m3": null, "spin_magnetisation_T": 0.2, "orbital_moments_μB": {"spins along a": {"Mn": 0.019, "Pt": 0.021}}}, "ground_state": {"method": "r²SCAN", "program": "dft", "energy_above_hull_meV_per_atom": 45, "magnetic_order": "ferrimagnetic"}, "notes_on_the_results": {"notes": ["In the calculated order, spins are opposed in all of the Cr–Mn pairs at 2.66 Å. The real crystal's pattern can be another.", "Spin–orbit coupling is added to the collinear state by second variation. In r²SCAN the spin moments within atomic spheres are Cr −3.14, Mn 3.93, Pt 0.18, Ga 0.06 μB.", "The crystal and its order are cubic, so to second order in the coupling no direction is favoured. The fourth-order constant that is left isn't calculated. In a metal it is usually some hundredths of a MJ/m³, but can be much more where an atom has a large orbital moment."]}, "run_times": {"this_property": ["r²SCAN single point with force-theorem magnetic anisotropy (4 atoms, 9×9×9 k-mesh, spin-polarised): 29 s on 4 vCPUs (AMD EPYC)."]}}